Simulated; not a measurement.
{"material": "amorphous Co₇₄B₂₁Cr₅", "nominal_atomic_percent": {"B": 21.0, "Co": 74.0, "Cr": 5.0}, "how_its_cells_were_made": "The learned potential PET-OMat-S 1.0 cooled 4 melts of about 100 atoms (starting temperature 2500 to 2700 K) at 68 to 74 K/ps, with its pressure corrected to DFT's, to 45% of their starting temperature, and then to 300 K in a few ps. VASP, in r²SCAN at one k-point, with collinear spin from a ferromagnetic start, then relaxed each glass's atoms and volume at 0 K. So fast a quench leaves more disorder than a real glass has, and the composition may really crystallise or unmix.", "cell": "Number 1 of 4. One cell's values scatter about the glass's.", "atoms_in_the_cell": {"B": 21, "Co": 73, "Cr": 5}, "structure": {"method": "A learned potential's quench, relaxed in r²SCAN by VASP.", "cubic_cell_side_angstrom": 9.914, "positions_angstrom": {"B": [[7.27, 1.85, 4.05], [0.54, 6.26, 2.01], [1.98, 4.85, 5.76], [6.98, 7.7, 0.94], [6.86, 7.15, 6.71], [3.97, 9.73, 7.69], [4.35, 2.74, 1.55], [9.65, 8.58, 7.98], [6.68, 0.99, 0.38], [1.97, 8.78, 5.15], [3.3, 6.11, 5.17], [0.13, 3.78, 3.59], [9.36, 7.07, 8.99], [1.7, 3.61, 2.72], [9.28, 6.63, 4.95], [5.1, 8.16, 3.13], [6.81, 2.62, 7.05], [3.75, 2.14, 4.49], [5.93, 4.4, 5.38], [8.07, 8.86, 2.3], [0.66, 1.82, 0.53]], "Co": [[5.6, 2.0, 5.38], [7.3, 5.91, 4.92], [9.71, 4.68, 5.46], [7.42, 1.14, 8.36], [6.32, 2.81, 1.22], [8.08, 9.29, 0.03], [0.93, 6.05, 0.01], [0.02, 8.98, 5.98], [8.97, 6.82, 6.98], [1.48, 5.44, 3.71], [6.07, 3.73, 3.47], [1.85, 9.65, 7.31], [1.52, 0.8, 5.01], [8.81, 2.95, 7.52], [0.2, 4.25, 1.46], [3.09, 7.6, 3.86], [3.96, 9.82, 4.51], [7.89, 8.24, 5.2], [8.8, 5.01, 9.15], [2.36, 2.89, 0.97], [1.96, 7.74, 1.63], [6.77, 3.49, 9.05], [6.1, 9.35, 1.66], [9.78, 9.72, 1.57], [2.61, 3.43, 7.27], [8.21, 3.27, 2.74], [3.43, 8.08, 6.37], [1.5, 7.35, 7.86], [7.2, 6.96, 8.97], [7.77, 1.06, 2.17], [7.0, 7.32, 2.95], [3.25, 6.74, 9.51], [0.9, 2.07, 6.83], [9.49, 2.24, 4.9], [3.11, 5.77, 7.26], [2.6, 1.49, 8.78], [0.47, 1.93, 2.58], [3.77, 9.24, 2.1], [5.79, 9.34, 9.17], [5.28, 5.45, 8.89], [5.04, 7.61, 7.97], [9.76, 7.79, 3.37], [7.84, 0.92, 5.99], [5.21, 1.5, 2.96], [2.59, 5.51, 1.69], [2.84, 1.46, 2.84], [0.81, 8.53, 9.69], [1.84, 3.12, 4.69], [5.17, 5.98, 6.3], [4.49, 1.02, 0.58], [0.74, 5.06, 7.55], [4.36, 3.15, 9.42], [3.45, 1.43, 6.4], [5.17, 1.51, 8.07], [7.62, 3.39, 5.34], [5.64, 9.67, 6.48], [2.64, 4.6, 9.27], [3.32, 8.99, 9.42], [9.13, 0.16, 3.94], [4.98, 7.24, 1.13], [5.02, 3.73, 7.25], [1.31, 6.86, 5.58], [3.92, 4.16, 5.29], [8.93, 7.19, 1.09], [1.57, 9.43, 3.19], [5.49, 7.82, 5.08], [4.65, 4.77, 1.15], [0.71, 3.3, 9.05], [8.61, 2.34, 0.33], [8.82, 5.55, 3.19], [2.0, 0.39, 0.89], [7.7, 8.9, 7.51], [3.63, 3.7, 3.05]], "Cr": [[4.86, 5.89, 3.5], [7.09, 5.34, 1.21], [6.57, 9.73, 3.99], [9.89, 0.76, 8.67], [7.29, 4.96, 7.18]]}}, "density": {"method": "The volume that VASP's r²SCAN gave after the learned potential's quench.", "known_error": "Against 31 measured amorphous metals it was 3% high on average, and its root-mean-square error in a change was 9%.", "g_per_cm3": 8.16}}